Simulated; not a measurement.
{"subject": "Segregation of O to the coincidence interface of Rh(111) with TiN(001)", "series": ["Guests at the coincidence interface of Rh(111) with TiN(001), in which the guest changes", "O at the interfaces of Rh (fcc), in which the other material or the faces that meet changes"], "method": "Plane-wave PAW r²SCAN, at a cutoff of 540 eV, with no spin–orbit coupling, zero-point energy or entropy. The periodic cell has 184 sites and one guest for every 1.00 nm² of the interface, 9.7 Å from its images. Its size is fixed, and its second interface, whose atoms are held, is 13.3 Å away across the Rh. The learned potential PET-MAD proposed forms at the interface from 112 starts. r²SCAN relaxed 8 of those forms, mostly the likeliest to be lowest. The perfect crystal, in a cell of 108 sites, was searched likewise. The starts had the guest both on sites and in holes, and an atom that it replaces goes to the perfect crystal. A guest beside a vacancy wasn't tried, and a large one may lie lower there. Nor was it tried on the sites of the TiN or inside that, where it may lie lower. Relaxations ran to 0.015 eV/Å, looser than the program's default, on 4 k-points with a Gaussian smearing of 0.25 eV. Each energy is a single point on 25 k-points, at a smearing of 0.15 eV, with a search for lower electronic states, extrapolated to no smearing. In those the program solves a few k-points and interpolates to the rest, which isn't its default, and the search's trials take a coarser mesh. The other cells' meshes are about as dense. The other methods are such single points on r²SCAN's lowest structures, scaled to their own volume of Rh: PBEsol (510 eV, lengths × 0.9943) and RPBE (510 eV, lengths × 1.0142). Neighbours are an element's atoms up to 1.25 times as far as its nearest. A segregation energy is a form's energy less that of the guest's lowest form in the perfect crystal, so a negative one means that the interface binds it. Whether the guest would dissolve or precipitate isn't tested.", "known_errors": "In our tests on 6 cases at interfaces, twice the area moved the lowest segregation energy by 0.04 eV on average (8% of the mean size, and at most 0.11 eV), and the change in the work of separation by 0.07 eV on average (8% of the mean size, and at most 0.18 eV). Harder searches on other potentials found a form over 0.05 eV lower, in the bulk or at the interface, in none of 20 random cases, and on the faces in 4 of 20. None of those tests had a compound wire or SiO2. ", "lab_check": "Too few measurements could be compared to pass or fail our segregation energies at interfaces. Against the only one, a loosely measured enthalpy at Al's interface with Al₂O₃, r²SCAN bound the guest too weakly, by 57% of the measured size.", "clean_interface": {"method": "r²SCAN", "surface_cells_of_wire_and_partner": [16, 11], "angle_between_their_shortest_lattice_vectors_deg": 4.3, "wire_strain_percent": 0, "partner_principal_strains_percent": [2.4, -0.8], "wire_thickness_A": 13.3, "partner_thickness_A": 8.7, "wire_atoms_in_a_full_layer": 16, "wire_atoms_added_at_the_interface": 0, "wires_outer_layers": [{"atoms": 16, "spacing_from_the_partners_first_layer_A": 2.33}], "pairs_across_the_interface": {"Rh-N": {"shortest_A": 2.12, "within_2.56_A": {"pairs_per_nm2": 5.0, "mean_A": 2.19}}, "Rh-Ti": {"shortest_A": 2.45, "within_3.62_A": {"pairs_per_nm2": 45.0, "mean_A": 2.95}}}, "work_of_separation_J_m2": 2.17, "work_of_parting_one_layer_within_the_wire_J_m2": 3.82, "found_by": "learned potentials' searches over translations and the number of the wire's atoms, with the lowest forms relaxed in r²SCAN. The orientation and termination were chosen, and the interface was kept sharp."}, "in_the_perfect_crystal": [{"form": "interstitial", "r²SCAN": {"nearest_site_of_the_clean_cell_A": 1.64, "guest_to_neighbours_A": {"Rh": [1.91, 1.91, 1.91, 1.91]}, "guest_Voronoi_volume_A3": 10.2, "largest_move_of_the_host_A": 0.26, "guest_Bader_charge_e": -0.87}}, {"form": "in place of Rh", "r²SCAN": {"site_without_the_guest": {"neighbours": "12 Rh at a mean 2.69 Å", "Voronoi_volume_A3": 13.7}, "guest_off_that_site_A": 1.05, "guest_to_neighbours_A": {"Rh": [1.97, 1.97, 1.97]}, "guest_Voronoi_volume_A3": 12.9, "largest_move_of_the_host_A": 0.07, "guest_Bader_charge_e": -0.8, "above_the_lowest_eV": 0.29}}], "at_the_interface": [{"form": "in place of Rh, 0.5 Å from the plane", "such_places_per_nm2": 1.0, "r²SCAN": {"site_without_the_guest": {"neighbours": "1 Ti at a mean 2.48 Å, 9 Rh at a mean 2.68 Å and 3 N at a mean 3.22 Å", "Voronoi_volume_A3": 14.0}, "guest_off_that_site_A": 1.25, "guest_to_neighbours_A": {"Ti": [1.95, 2.09], "Rh": [2.0, 2.08], "N": [2.39, 2.52]}, "guest_Voronoi_volume_A3": 11.8, "largest_move_of_the_host_A": 0.27, "guest_Bader_charge_e": -1.04, "segregation_energy_eV": -2.04}}, {"form": "in place of Rh, 0.5 Å from the plane", "such_places_per_nm2": 1.0, "r²SCAN": {"site_without_the_guest": {"neighbours": "2 Ti at a mean 2.76 Å, 9 Rh at a mean 2.68 Å and 4 N at a mean 3.40 Å", "Voronoi_volume_A3": 13.9}, "guest_off_that_site_A": 1.18, "guest_to_neighbours_A": {"Ti": [1.93, 2.16], "Rh": [2.04, 2.05], "N": [2.46, 2.47]}, "guest_Voronoi_volume_A3": 11.9, "largest_move_of_the_host_A": 0.29, "guest_Bader_charge_e": -1.03, "segregation_energy_eV": -1.97}}, {"form": "in place of Rh, 0.5 Å from the plane", "such_places_per_nm2": 1.0, "r²SCAN": {"site_without_the_guest": {"neighbours": "1 Ti at a mean 2.46 Å, 9 Rh at a mean 2.68 Å and 4 N at a mean 3.35 Å", "Voronoi_volume_A3": 14.0}, "guest_off_that_site_A": 1.26, "guest_to_neighbours_A": {"Ti": [1.97, 2.07], "Rh": [2.03, 2.06], "N": [2.41, 2.46]}, "guest_Voronoi_volume_A3": 11.8, "largest_move_of_the_host_A": 0.22, "guest_Bader_charge_e": -1.03, "segregation_energy_eV": -1.91}}, {"form": "in place of Rh, 0.7 Å from the plane", "such_places_per_nm2": 1.0, "r²SCAN": {"site_without_the_guest": {"neighbours": "1 Ti at a mean 2.48 Å, 9 Rh at a mean 2.66 Å and 3 N at a mean 3.27 Å", "Voronoi_volume_A3": 13.8}, "guest_off_that_site_A": 1.12, "guest_to_neighbours_A": {"Ti": [1.82], "Rh": [2.02, 2.03]}, "guest_Voronoi_volume_A3": 12.9, "largest_move_of_the_host_A": 0.12, "guest_Bader_charge_e": -1.0, "segregation_energy_eV": -1.88}}, {"form": "interstitial, 0.4 Å from the plane", "such_places_per_nm2": 1.0, "r²SCAN": {"nearest_site_of_the_clean_cell_A": 1.59, "guest_to_neighbours_A": {"Ti": [1.89], "Rh": [1.94, 1.97, 1.98], "N": [2.46, 2.78, 2.79]}, "guest_Voronoi_volume_A3": 9.7, "largest_move_of_the_host_A": 0.31, "guest_Bader_charge_e": -1.0, "segregation_energy_eV": -1.87}}, {"form": "in place of Rh, 0.8 Å from the plane", "such_places_per_nm2": 1.0, "r²SCAN": {"site_without_the_guest": {"neighbours": "1 Ti at a mean 2.45 Å, 9 Rh at a mean 2.67 Å and 4 N at a mean 3.36 Å", "Voronoi_volume_A3": 14.0}, "guest_off_that_site_A": 0.95, "guest_to_neighbours_A": {"Ti": [1.84], "Rh": [2.05, 2.07]}, "guest_Voronoi_volume_A3": 12.8, "largest_move_of_the_host_A": 0.16, "guest_Bader_charge_e": -1.01, "segregation_energy_eV": -1.79}}, {"form": "in place of Rh, 2.7 Å from the plane (the roomiest site)", "such_places_per_nm2": 1.0, "r²SCAN": {"site_without_the_guest": {"neighbours": "12 Rh at a mean 2.73 Å", "Voronoi_volume_A3": 14.4}, "guest_off_that_site_A": 1.26, "guest_to_neighbours_A": {"Rh": [1.94, 1.95, 1.97]}, "guest_Voronoi_volume_A3": 13.9, "largest_move_of_the_host_A": 0.21, "guest_Bader_charge_e": -0.83, "segregation_energy_eV": -0.44}}, {"form": "in place of Rh, 3.7 Å from the plane (the tightest site)", "such_places_per_nm2": 1.0, "r²SCAN": {"site_without_the_guest": {"neighbours": "12 Rh at a mean 2.68 Å", "Voronoi_volume_A3": 13.6}, "guest_off_that_site_A": 1.29, "guest_to_neighbours_A": {"Rh": [1.95, 1.96, 1.97]}, "guest_Voronoi_volume_A3": 13.0, "largest_move_of_the_host_A": 0.19, "guest_Bader_charge_e": -0.82, "segregation_energy_eV": -0.32}}], "lowest_form": {"segregation_energy_eV": {"r²SCAN": -2.04, "PBEsol": -2.08, "RPBE": -1.96}, "agreement": "The methods agree on the sign. In r²SCAN, PBEsol and RPBE the interface binds the guest. They span 0.12 eV, or 6% of the largest."}, "cohesion": {"method": "The cell is parted between its two materials by 13 Å of vacuum, with a dipole correction, and relaxed. The change in the work of separation is the guest's energy on the faces less that in its lowest form at the interface (Rice and Wang's measure), so a positive one strengthens it and a negative one embrittles it. This is ideal brittle parting, with no plasticity, and it matters only as far as the guest gathers there. r²SCAN relaxed 4 of the potential's forms on the faces. The two materials stay joined at the cell's second interface.", "lab_check": "This sort missed its lab check, of the sign of a guest's effect on adhesion. With the guest in the lowest form that counted on either face, r²SCAN (in some cases r²SCAN+rVV10) had the right sign in 12 of 13 cases where it lowers a measured adhesion, and in 6 of 11 where it raises one (3 of 11 before we found values on oxides' faces unsound, and stopped counting them). With the guest kept on the wire's face those were 9 of 13 and 9 of 11. Most of the measurements are loose, and a bare face can be far more reactive than a real one.", "doubts": ["Some of these results are doubtful; see the notes after them."], "with_the_guest_on_the_face_of_the_wire": {"form": "added, 1.3 Å beyond the outermost plane of the face of Rh", "r²SCAN": {"guest_to_neighbours_A": {"Rh": [1.98, 1.98, 1.98]}, "largest_move_of_the_host_A": 0.1, "guest_Bader_charge_e": -0.79, "change_in_work_function_eV": 0.14, "segregation_energy_eV": -3.23}, "change_in_work_of_separation_eV_per_guest": {"r²SCAN": -1.2, "PBEsol": -1.49, "RPBE": -1.3}, "at_this_coverage": {"r²SCAN": {"J_m2": -0.19, "percent_of_the_clean_work": -8.9}}, "agreement": "The methods agree on the sign. In r²SCAN, PBEsol and RPBE it lowers the work of this parting, which isn't the easiest. They span 0.29 eV, or 19% of the largest."}, "with_the_guest_on_the_face_of_the_other_material": {"form": "added, 2.1 Å beyond the outermost plane of the face of TiN", "r²SCAN": {"guest_to_neighbours_A": {"Ti": [1.63]}, "largest_move_of_the_host_A": 0.65, "guest_Bader_charge_e": -0.95, "change_in_work_function_eV": 1.04, "segregation_energy_eV": -4.16}, "change_in_work_of_separation_eV_per_guest": {"r²SCAN": -2.12, "PBEsol": -1.89, "RPBE": -2.28}, "at_this_coverage": {"r²SCAN": {"J_m2": -0.34, "percent_of_the_clean_work": -15.6}}, "agreement": "The methods agree on the sign. In r²SCAN, PBEsol and RPBE it lowers the work of separation of the interface. They span 0.39 eV, or 17% of the largest."}, "notes_on_the_results": {"doubts": ["In r²SCAN, on the faces, the cell without the guest is magnetic, which may be an artefact."]}}, "structure": {"about": "The lowest form at the interface, relaxed in r²SCAN, in Å, from the guest outwards. The interface is normal to z.", "cell": [[-2.687, 9.309, 0.0], [-10.749, 0.0, 0.0], [0.408, 1.382, 21.998]], "atoms": "O 0.00 0.00 0.00; Ti -1.09 -0.63 1.49; Rh -1.73 0.53 -0.86; Rh -0.25 -1.90 -0.80; Ti 1.23 1.04 1.34; N 1.02 -1.06 1.88; N -0.75 1.56 1.83; Rh -0.36 2.79 -0.79; Rh 2.34 -1.93 -0.78; Rh -0.31 1.21 -2.99; Rh 1.04 -1.08 -2.95; Ti 0.62 -3.10 1.49; N -1.45 -2.71 1.79; Rh -2.95 -1.87 -0.78; Rh -1.65 -1.09 -3.02; Rh 3.57 0.44 -0.42; N -3.16 -0.19 1.78; Rh 2.26 2.81 -0.50; Ti -2.77 1.88 1.49; Ti 3.03 -1.45 1.60; N 3.38 0.66 1.66; Rh 2.35 1.24 -2.76; N 1.70 3.16 1.63; N -1.10 -0.59 3.79; Ti -0.40 3.72 1.56; Ti 0.98 -0.99 3.81; N 1.33 1.11 3.75; Ti -0.72 1.54 3.77; Rh -3.01 2.79 -0.83; Rh -4.31 0.44 -0.75; Rh 1.03 -4.22 -0.79; Rh -3.01 1.24 -3.00; Ti -3.52 -2.29 1.59; Rh -0.32 -3.41 -2.99; Rh -1.62 -4.18 -0.80; Rh 1.03 3.55 -2.90; Rh 3.73 -1.07 -2.80; N 2.68 -3.54 1.80; Ti -1.45 -2.71 3.77; Ti -3.17 -0.16 3.78; Rh -1.66 3.54 -3.01; Ti 3.74 2.79 1.64; N 0.61 -3.13 3.81; N -2.44 4.06 1.78; N 3.05 -1.43 3.79; N -2.81 1.95 3.76; Ti 3.38 0.68 3.77; Rh 2.37 -3.43 -2.97; Rh -0.31 -0.34 -5.14; Ti 1.69 3.19 3.78; N -0.37 3.65 3.77; Rh -4.36 -1.11 -2.91; Rh 5.05 -1.87 -0.43; Rh -3.02 -3.43 -2.93; Ti -5.24 0.26 1.59; Rh 1.05 2.00 -5.07; Rh 2.40 -0.32 -5.05; Rh 3.65 -4.21 -0.73; N -3.54 -2.28 3.75; N -4.91 2.37 1.65; N 5.13 -1.86 1.69; Rh -1.67 1.99 -5.16; Rh 3.73 3.53 -2.73; Ti 2.68 -3.55 3.82; Rh 1.03 -2.66 -5.13; Rh -3.03 -0.33 -5.15; N 3.77 2.80 3.73; Rh -1.68 -2.66 -5.15; Ti -2.43 4.05 3.78; Ti -1.10 -0.59 5.93; N -3.93 -4.38 1.67; N 0.98 -1.01 5.97; N -0.73 1.53 5.94; Ti 1.34 1.12 5.93; Rh -5.63 2.73 -0.51; Ti 4.73 -3.95 1.60; Rh -4.37 3.56 -2.96; N -5.26 0.26 3.74; Rh -5.71 1.22 -2.83; Ti -4.48 4.43 1.56; Rh 3.72 2.00 -5.02; Ti -4.90 2.37 3.77; Ti 5.12 -1.84 3.80; N -1.47 -2.70 5.92; Rh -0.30 4.32 -5.11; N -3.18 -0.16 5.92; Ti 0.61 -3.13 5.93; Rh 5.09 -3.42 -2.79; Ti -2.81 1.94 5.89; Ti 3.05 -1.43 5.92; Rh 3.74 -2.65 -5.06; N 3.41 0.70 5.91; N 1.70 3.23 5.93; Ti -0.37 3.65 5.92; Ti -3.93 -4.39 3.77; Rh -4.38 2.00 -5.13; Rh 2.39 4.32 -5.04; Rh 5.06 -0.33 -5.07; Rh -4.36 -2.66 -5.09; Ti -3.55 -2.25 5.87; N 4.76 -3.98 3.75; Rh 1.05 0.44 -7.25; Rh -3.02 4.31 -5.15; N -4.53 4.49 3.73; N 2.68 -3.54 5.97; Ti 3.77 2.82 5.86; Rh -1.68 0.43 -7.32; Rh -0.34 -1.89 -7.30; N -2.45 4.06 5.93; Rh 6.46 -4.22 -0.44; Rh -0.31 2.76 -7.27; Rh 2.41 -1.89 -7.24; N -4.89 2.39 5.90; N 5.12 -1.84 5.92; Ti 5.49 0.30 5.87; N -1.11 -0.63 8.01; Rh 2.40 2.77 -7.25; N 1.34 1.12 7.96; Rh -3.01 -1.90 -7.38; Rh 3.75 0.44 -7.27; Ti 0.94 -0.94 8.12; Ti -0.76 1.58 8.06; Rh -3.02 2.75 -7.32; Rh 1.02 -4.22 -7.28; Ti 4.75 -3.97 5.89; Rh -4.35 0.42 -7.37; Ti -1.48 -2.76 8.02; Ti -3.19 -0.15 8.01; Rh -1.68 -4.22 -7.34; Ti -4.52 4.48 5.84; N 0.59 -3.15 8.03; N -2.81 1.92 7.99; N 3.07 -1.40 8.01; N 4.14 4.93 5.89; Rh -5.72 4.32 -5.11; Ti 3.45 0.68 8.08; N -0.40 3.64 8.04; Ti 1.75 3.22 8.11; N -3.56 -2.22 7.98; Rh 5.08 -1.89 -7.33; Rh 3.75 -4.21 -7.24; Ti 2.66 -3.52 8.10; N 3.79 2.85 7.99; Ti -2.50 4.05 8.03; Rh 1.05 -1.13 -9.37; Rh -0.31 1.19 -9.42; Rh -4.34 -4.22 -7.34; Rh -5.70 2.75 -7.33; N 5.49 0.33 7.98; Ti -4.91 2.46 8.03; Ti 5.16 -1.86 8.03; Rh -1.67 -1.10 -9.56; Rh 2.40 1.22 -9.40; Rh -2.99 1.23 -9.54; Rh 1.06 3.54 -9.38; Rh -0.34 -3.45 -9.49; N -4.53 4.50 7.87; N 4.78 -3.94 8.03; Rh -1.67 3.53 -9.46; Rh -1.22 -1.22 10.10; Rh 3.73 -1.12 -9.47; Rh 2.40 -3.45 -9.36; Ti 4.19 4.96 8.03; Rh 0.17 1.03 10.37; Rh -2.55 1.14 10.12; Rh -2.99 -3.45 -9.56; Rh -4.34 -1.14 -9.62; Rh 1.47 -1.30 10.49; Rh 0.14 -3.58 10.12; Rh -1.14 3.39 10.18; Rh 3.70 3.51 -9.55; Rh 2.77 1.02 10.45; Rh -3.90 -1.41 10.14; Rh -4.34 3.54 -9.52; Rh 4.04 -1.31 10.25; Rh 1.47 3.34 10.49; Rh -5.70 1.18 -9.57; Rh -2.54 -3.64 10.31; Rh 5.05 -3.46 -9.56; Rh -5.26 0.92 10.09; Rh 4.15 3.30 10.12; Rh 2.81 -3.63 10.51; Rh -3.88 3.39 10.30; Rh 5.42 -3.67 10.14"}, "run_times": ["relaxations with the learned potential PET-MAD, which propose the guest's sites, 3 runs (108 to 184 atoms): 64 to 923 s each on 16 vCPUs (AMD EPYC).", "r²SCAN relaxation, 4 runs (108 to 109 atoms): 141 to 276 s each on 8 vCPUs (AMD EPYC).", "r²SCAN single point, with a search for lower electronic states, in the DFT code, 2 runs (108 to 109 atoms): 40 to 45 s each on one H100.", "r²SCAN single point, with a search for lower electronic states, in the DFT code, 5 runs (108 to 185 atoms): 40 to 175 s each on one H200.", "PBEsol stresses of the perfect crystal, for its lattice, in the DFT code (1 atoms): 6 s on 16 vCPUs (AMD EPYC).", "PBEsol single point, with a search for lower electronic states, in the DFT code, 8 runs (108 to 185 atoms): 24 to 55 s each on one H200.", "RPBE stresses of the perfect crystal, for its lattice, in the DFT code (1 atoms): 5 s on 16 vCPUs (AMD EPYC).", "RPBE single point, with a search for lower electronic states, in the DFT code, 7 runs (109 to 185 atoms): 27 to 60 s each on one H200.", "RPBE single point, with a search for lower electronic states, in the DFT code (108 atoms): 22 s on one H100.", "r²SCAN relaxation, 10 runs (184 to 185 atoms): 376 to 651 s each on 16 vCPUs (AMD EPYC).", "r²SCAN single point, with a search for lower electronic states, in the DFT code, 9 runs (184 to 185 atoms): 1,517 to 3,663 s each on 16 vCPUs (AMD EPYC, Intel Xeon).", "r²SCAN relaxation, 7 runs (184 to 185 atoms): 22 to 35 s each on one H200."]}